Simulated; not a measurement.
{"material": "amorphous Sb₄₂Te₅₈", "family": "selector and phase-change alloys", "design": {"base": "Sb", "second": "Te", "second_percent": 58, "third": null, "third_percent": 0, "fourth": null, "fourth_percent": 0}, "nominal_atomic_percent": {"Sb": 42.0, "Te": 58.0}, "method": "One cell of this glass, which learned potentials quenched from the melt and DFT then relaxed. One cell's values scatter about the glass's. The melts were cooled under a load, which was chosen to bring six trial glasses near their measured densities. So fast a quench leaves more disorder than a real glass has, and the composition may really crystallise or unmix. VASP then calculated the cells in r²SCAN+rVV10 at one k-point, without spin. A cell counts as relaxed if no force is over 0.15 eV/Å. A learned potential proposes how the ions follow a strain or a field, and directions in which it slides are pinned. That can leave one cell's modulus a fifth too high. The moduli are Voigt's averages, an upper bound. Neighbours are counted within 0.4 Å of the sum of their covalent radii but not across four-membered rings, and their means are over the atoms. The mean bond length averages each kind of bond's median. The formation energy is from the elements' crystals and molecules, whose runs had their own cutoff and k-meshes, with no correction. The electrons' responses are plain r²SCAN's. The spectrum is of independent electrons on a finer mesh, with the empty bands raised by HSE06's shift. Tauc's line is fitted where α is 100,000 to 400,000 per cm. The index is at 1550 nm, from that spectrum alone. The index leaves out the defects' absorption, below the Tauc gap or under 0.25 eV in r²SCAN. A nearly gapless cell's index can be a fifth from the others'.", "check_against_measurements": {"summary": "Against measurements on chalcogenide films and glasses, this method's mean error, and its root-mean-square error in a change, were: density 3% low and 4% (32 cases, and 1 with no value); Young's modulus 14% low and 20% (32 cases); index 7% high and 11% (18 cases); dielectric constant κ 4% high and 24% (8 cases, and 2 with no value); Tauc gap 22% low and 29% (27 cases). Over amorphous materials of all sorts, they were 1% high and 2% for 50 bond lengths, and 1% high and 13% for 53 coordination numbers. Between like materials the Tauc gap did no better than predicting no change. There were too few cases to judge dielectric constant κ. No formation energy or thermal conductivity was compared.", "properties": {"density": {"bar": "met", "least_change_taken_as_resolved": "10%"}, "Young's modulus": {"bar": "missed, with an error in a change of 20%, against a bar of 13% and 44% for predicting no change", "least_change_taken_as_resolved": "22%"}, "refractive index": {"bar": "missed, with an error in a change of 11%, against a bar of 3.5% and 22% for predicting no change", "least_change_taken_as_resolved": "13%"}, "mean bond length": {"bar": "missed, with an error in a change of 2.7% among films, against a bar of 2% and 22% for predicting no change", "least_change_taken_as_resolved": "4%"}, "mean coordination number": {"bar": "missed, with an error in a change of 13% (15% among films), against a bar of 10% and 69% for predicting no change", "least_change_taken_as_resolved": "17%"}}, "failed": {"Tauc gap, between like materials": "an error in a change of 29%, against a bar of 9% and 24% for predicting no change"}}, "atoms_in_the_cell": {"Sb": 42, "Te": 58}, "density_g_per_cm3": 5.856, "youngs_modulus_gpa": 22.347, "mean_coordination": 2.58, "mean_bond_length_angstrom": 2.894, "formation_energy_ev_per_atom": -0.003, "bulk_modulus_gpa": 18.33, "shear_modulus_gpa": 8.616, "failures": [], "structure_from_the_learned_potential": {"cubic_cell_side_angstrom": 15.085, "positions_angstrom": {"Sb": [[13.642, 12.303, 0.748], [0.603, 9.429, 1.99], [8.167, 14.046, 12.652], [1.995, 13.09, 13.488], [8.59, 4.228, 1.233], [1.013, 2.543, 13.663], [11.496, 3.825, 1.814], [5.792, 4.473, 3.885], [2.794, 6.479, 0.924], [13.636, 1.243, 1.614], [4.199, 0.937, 6.42], [5.238, 14.988, 0.127], [0.656, 12.303, 2.782], [7.911, 9.705, 12.474], [9.002, 3.175, 12.54], [12.844, 14.985, 10.853], [1.468, 2.76, 9.393], [9.606, 6.181, 7.981], [10.57, 11.12, 9.323], [0.015, 6.132, 3.549], [9.477, 14.69, 4.038], [7.905, 13.264, 7.53], [0.824, 9.582, 9.536], [12.716, 9.702, 4.868], [7.565, 10.644, 4.272], [14.498, 12.708, 7.639], [10.998, 6.822, 12.152], [5.769, 6.026, 12.832], [13.324, 5.248, 0.079], [8.895, 12.161, 0.908], [6.233, 3.153, 9.672], [10.578, 1.554, 7.465], [2.083, 8.3, 13.03], [12.249, 11.024, 11.686], [6.802, 7.885, 1.341], [6.731, 9.14, 8.041], [3.014, 0.465, 2.816], [14.699, 5.585, 10.496], [3.734, 6.576, 9.321], [12.633, 4.419, 6.146], [2.744, 13.827, 9.474], [5.425, 14.955, 12.337]], "Te": [[3.835, 3.767, 8.116], [2.969, 6.672, 3.686], [5.342, 5.281, 0.772], [0.289, 4.282, 5.641], [13.096, 2.566, 8.361], [0.304, 8.743, 4.842], [3.6, 9.188, 10.823], [9.369, 9.655, 2.142], [6.817, 4.486, 6.616], [8.402, 6.459, 13.774], [14.771, 0.037, 14.391], [13.576, 12.379, 4.681], [6.652, 11.378, 14.465], [3.586, 13.641, 5.004], [7.93, 11.797, 10.524], [13.282, 10.161, 7.968], [0.934, 7.061, 8.217], [12.027, 6.15, 3.483], [7.584, 0.542, 6.012], [0.399, 3.825, 1.291], [2.427, 1.034, 11.387], [12.854, 9.619, 1.755], [11.81, 1.049, 5.017], [1.994, 11.284, 7.527], [11.521, 13.463, 12.826], [6.665, 6.062, 10.011], [5.425, 14.946, 8.967], [13.833, 7.886, 11.816], [14.901, 12.991, 10.613], [6.943, 13.066, 2.801], [8.355, 6.284, 3.157], [3.267, 2.939, 4.253], [1.472, 0.663, 7.378], [8.861, 8.503, 6.298], [0.526, 10.65, 13.721], [3.422, 12.834, 0.801], [11.707, 14.091, 1.749], [0.291, 0.391, 3.694], [3.479, 2.133, 0.245], [9.49, 3.972, 5.881], [10.645, 4.426, 10.553], [9.755, 8.323, 10.126], [11.577, 13.912, 8.547], [2.054, 5.08, 11.896], [8.497, 0.721, 15.023], [8.944, 0.978, 10.728], [4.46, 7.891, 6.894], [7.288, 2.284, 2.926], [10.005, 12.392, 5.64], [4.282, 12.392, 11.759], [11.017, 1.852, 14.134], [3.898, 8.98, 0.044], [5.452, 3.194, 12.425], [13.345, 3.644, 12.832], [5.809, 11.519, 6.69], [12.375, 6.721, 7.738], [5.278, 9.15, 3.407], [10.498, 9.858, 13.662]]}}, "structure_relaxed_by_dft": {"cubic_cell_side_angstrom": 15.253, "positions_angstrom": {"Sb": [[13.894, 12.489, 0.723], [0.689, 9.584, 1.985], [8.1, 13.968, 12.896], [2.086, 13.027, 13.729], [8.858, 4.322, 1.302], [1.06, 2.585, 13.985], [11.671, 3.984, 2.161], [6.014, 4.72, 4.077], [2.931, 6.531, 0.91], [13.704, 1.216, 1.725], [4.162, 1.055, 6.463], [5.184, 15.228, 0.205], [0.716, 12.467, 2.813], [8.093, 9.732, 12.418], [8.892, 2.707, 13.139], [13.319, 15.046, 10.971], [1.689, 2.879, 9.549], [9.701, 6.418, 8.069], [10.754, 11.507, 9.301], [0.075, 6.133, 3.692], [9.616, 15.013, 3.993], [8.064, 13.578, 7.497], [0.667, 9.609, 9.554], [12.816, 9.809, 4.799], [7.73, 10.916, 4.238], [14.674, 12.738, 7.5], [10.701, 6.493, 12.139], [5.857, 5.858, 12.887], [13.328, 5.368, 0.22], [9.109, 12.173, 0.679], [6.674, 2.442, 9.711], [10.531, 1.729, 7.626], [1.821, 8.152, 13.172], [12.339, 11.129, 11.725], [6.838, 8.081, 1.444], [6.91, 9.456, 8.039], [2.742, 0.581, 2.868], [14.997, 5.682, 10.385], [3.904, 6.713, 9.429], [12.825, 4.465, 6.326], [2.563, 13.98, 9.535], [5.384, 14.958, 12.524]], "Te": [[4.159, 3.72, 8.386], [2.942, 6.8, 3.699], [5.522, 5.432, 1.002], [0.354, 4.357, 5.869], [13.007, 2.726, 8.65], [0.266, 8.842, 4.828], [3.264, 9.256, 11.0], [9.574, 9.837, 2.197], [7.017, 4.523, 6.795], [8.421, 6.688, 13.94], [15.115, 0.054, 14.799], [13.708, 12.5, 4.652], [6.792, 11.28, 14.529], [3.748, 13.973, 4.808], [8.093, 12.0, 10.607], [13.293, 10.268, 7.871], [0.904, 7.151, 8.147], [12.139, 6.313, 3.722], [7.591, 0.607, 5.893], [0.311, 3.899, 1.306], [2.191, 0.94, 11.518], [13.106, 9.815, 1.698], [11.905, 1.048, 5.294], [1.981, 11.336, 7.54], [11.84, 13.62, 12.886], [6.591, 6.783, 10.366], [5.519, 15.096, 9.139], [14.25, 7.93, 11.859], [15.204, 12.925, 10.592], [7.227, 13.275, 2.569], [8.43, 6.368, 3.274], [3.354, 2.949, 4.295], [1.484, 0.681, 7.492], [8.93, 8.684, 6.194], [0.442, 10.672, 13.937], [3.515, 12.85, 0.859], [11.811, 14.17, 1.714], [0.056, 0.385, 3.918], [3.586, 2.378, 0.146], [9.686, 4.118, 6.048], [9.788, 4.388, 10.555], [10.12, 8.49, 10.215], [11.849, 14.14, 8.705], [2.106, 5.057, 11.893], [8.355, 0.701, 15.249], [8.999, 0.788, 11.021], [4.669, 8.061, 7.009], [7.443, 2.487, 3.012], [10.081, 12.684, 5.593], [4.211, 12.417, 11.86], [11.39, 1.822, 14.273], [4.059, 8.886, 15.049], [5.687, 2.963, 12.359], [13.171, 3.723, 13.169], [5.944, 11.805, 6.692], [12.5, 6.823, 7.88], [5.395, 9.36, 3.505], [10.627, 9.998, 13.735]]}}, "run_times": ["melt and quench on a learned NEP in LAMMPS, and an anneal on PET-MAD-S 1.6, 6 runs (100 atoms): 1,102 to 1,599 s each on 4 vCPUs (AMD EPYC).", "r²SCAN+rVV10 relaxation in VASP, 6 runs (100 atoms): 582 to 2,059 s each on 16 vCPUs (AMD EPYC, Intel Xeon).", "r²SCAN response to a field in VASP, with no result, 3 runs: 116 to 14,755 s each on 16 vCPUs (AMD EPYC).", "r²SCAN+rVV10 elastic constants in VASP, 6 runs (100 atoms): 936 to 1,760 s each on 16 vCPUs (AMD EPYC, Intel Xeon).", "HSE06 levels in VASP, 4 runs (100 atoms): 153 to 319 s each on 16 vCPUs (AMD EPYC).", "r²SCAN optical spectrum in VASP, 4 runs (100 atoms): 553 to 1,247 s each on 16 vCPUs (AMD EPYC).", "r²SCAN response to a field in VASP (100 atoms): 6,305 s on 16 vCPUs (AMD EPYC)."]}